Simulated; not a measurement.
{"formula": "ScHfPSe", "space_group": "R3m", "property": "orbital make-up of the electronic states", "method": {"name": "r²SCAN, with Löwdin's projections of the states", "program": "our DFT code", "known_error": "In our tests on 61 crystals, our DFT code and VASP agreed within 0.05 eV on a centre and 1 point on a share nine times in ten, but another choice of orbitals often changes a share by 10 to 60% of itself, and typically moves a centre by 0.1 eV, or by 0.3 for an early metal's d and 0.7 for a metal's p."}, "notes": ["Our DFT code projects the states on free atoms' orbitals, made orthogonal by Löwdin's method, and our own script averages over energy, so counts and shares are approximate.", "A shell's centre is the mean energy of the middle 80% of its filled states, over all its element's atoms, and its marks are the means around their 10% and 90% points. Its count includes its share of the bonds, so a formally empty shell has one too.", "Energies are from the Fermi level, and states are counted down to −17 eV. A shell may have gaps between its marks, so its centre is a mean and needn't be a level. Weight in a distant band can pull a mark far out, and the centre too.", "Densities of states are of both spins, and are converged to about 5%, except beside narrow peaks and in dips. Those at the Fermi level are averaged over about 0.1 eV, so beside a steep edge they take in its tail.", "The rest of the states lies in shells that aren't named, such as most elements' outer s, or in no orbital, as between the atoms. Most metals' empty p shells aren't projected on, so their neighbours' counts and shares take in part of that weight.", "The d shell of Sc is wide enough to take in part of the neighbours' states, so its weight in the filled states and at the Fermi level can be too high.", "These states are calculated without spin–orbit coupling, which would split Hf 5d and Se 4p."], "structure": {"cell": {"a": 3.7, "c": 19.572}, "sites": [["Sc", "3a", 0, 0, 0], ["Hf", "3a", 0, 0, 0.1898], ["P", "3a", 0, 0, 0.5933], ["Se", "3a", 0, 0, 0.7649]], "relaxed_in": "r²SCAN", "starting_structure": "a calculated one from the Alexandria database"}, "values": {"filled_shells": {"Sc 3d": {"electrons_per_atom": 2.0, "centre_eV": -2.86, "lower_mark_eV": -7.9, "upper_mark_eV": -0.5}, "Hf 5d": {"electrons_per_atom": 3.1, "centre_eV": null, "lower_mark_eV": null, "upper_mark_eV": -0.7}, "P 3p": {"electrons_per_atom": 3.8, "centre_eV": -4.3, "lower_mark_eV": -6.1, "upper_mark_eV": -3.0}, "Se 4p": {"electrons_per_atom": 4.6, "centre_eV": -4.83, "lower_mark_eV": -6.5, "upper_mark_eV": -3.1}}, "states_at_the_fermi_level_per_eV_per_atom": 0.2, "mean_states_per_eV_per_atom_in_ranges_from_the_fermi_level": {"−1.5 to 0 eV": 0.31, "−0.3 to 0 eV": 0.18, "0 to 0.3 eV": 0.29, "0 to 1.5 eV": 0.64}, "shares_at_the_fermi_level_percent": {"Hf 5d": 47, "Sc 3d": 39, "Se 4p": 3, "P 3p": 3, "the rest": 8}, "states_at_the_fermi_level_per_eV_per_atom_of_its_element": {"Sc 3d": 0.32, "Hf 5d": 0.38, "P 3p": 0.022, "Se 4p": 0.027}}, "ground_state": {"method": "r²SCAN", "program": "our DFT code", "energy_above_hull_meV_per_atom": 101, "magnetic_order": "none"}, "notes_on_the_results": {"notes": ["Part of Hf 5d lies far down, among the s bands, which pull its lower mark down to −9.8 eV, and can pull its centre too, which comes out at −3.92 eV, so neither is given as a value.", "Within 1.5 eV of the Fermi level the density of states, per eV and atom and averaged over about 0.1 eV, is highest (0.91) at +0.90 eV. Within 1.5 eV of the Fermi level it is lowest (0.14) at the lower end of that range."]}, "run_times": {"this_property": ["Our DFT code, r²SCAN single point with density of states (4 atoms, 11×11×11 k-mesh, 21×21×21 k-mesh for the density of states): 22 s on 16 vCPUs (AMD EPYC)."]}}